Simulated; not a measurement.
{"formula": "RbBe2P3O10", "space_group": "C2/c", "property": "relaxed structure and formation energy", "method": {"name": "r²SCAN", "program": "dft", "known_error": "On oxides and halides in our tests, it missed measured formation enthalpies by 0.07 eV per atom and volumes by 1% on average. Its competing phases and elements may have used one too. Put on one zero, their energies agreed within 0.13 meV per atom in nine of ten, but about one magnetic run in fifty ended in another state."}, "notes": ["A learned potential took the relaxation's first steps, and DFT finished it. No distortion of lower symmetry was looked for, except any that an order of spins or orbitals brings, so the crystal may be unstable against one.", "The hull is built from a list of measured and predicted phases of these elements, in the same method. Most of those were relaxed by a learned potential and then loosely by DFT, which in a few left the potential's cell as it was.", "A label such as P1 counts that element's sites, in the structure's order.", "The formation energy is relative to bcc Rb, hcp Be, black P (measured enthalpies usually start from red P or else from white P, which lies higher) and O₂ molecules.", "Our list of phases has no other structure of this formula, so none was compared.", "The gap in r²SCAN is typically 20 to 30% too narrow, by our tests."], "structure": {"cell": {"a": 12.213, "b": 8.715, "c": 8.956, "beta": 117.4}, "sites": [["Rb", "4e", 0, 0.2001, 0.25], ["Be", "8f", 0.2438, 0.0438, 0.0623], ["P", "4e", 0, 0.6188, 0.25], ["P", "8f", 0.1828, 0.1849, 0.7467], ["O", "8f", 0.0486, 0.2709, 0.6523], ["O", "8f", 0.106, 0.4727, 0.8763], ["O", "8f", 0.1707, 0.0675, 0.8625], ["O", "8f", 0.1955, 0.115, 0.6018], ["O", "8f", 0.2246, 0.1893, 0.1629]], "relaxed_in": "r²SCAN", "before_relaxation": {"source": "a measured one from the Crystallography Open Database", "space_group": "C2/c", "cell": {"a": 12.177, "b": 8.703, "c": 8.91, "beta": 117.32}, "sites": [["Rb", "4e", 0, 0.1999, 0.25], ["Be", "8f", 0.2437, 0.0436, 0.062], ["P", "4e", 0, 0.618, 0.25], ["P", "8f", 0.1825, 0.1856, 0.7458], ["O", "8f", 0.0489, 0.2719, 0.6522], ["O", "8f", 0.1056, 0.4734, 0.8764], ["O", "8f", 0.1705, 0.0682, 0.8617], ["O", "8f", 0.1951, 0.1154, 0.6004], ["O", "8f", 0.2243, 0.1892, 0.1636]]}}, "values": {"formation_energy_eV_per_atom": -2.622, "energy_above_hull_meV_per_atom": 0, "cohesive_energy_eV_per_atom": 5.55, "band_gap_eV": 6.43, "gap_is_direct": false, "least_direct_gap_eV": 6.46, "density_g_per_cm3": 2.8, "volume_Å3_per_atom": 13.22, "magnetic_order": "none", "dimensions_of_bonding": 3, "is_polar": false, "nearest_neighbours_Å": {"P–O": 1.5, "Be–O": 1.6, "Rb–O": 2.98}, "neighbours": {"Rb": "10 O at 2.98 to 3.43 Å [2 more O at 3.69 Å]", "Be": "4 O at 1.60 to 1.66 Å [BeO₄ tetrahedron, angles 107 to 113°]", "P1 and P2": "4 O at 1.50 to 1.64 Å", "O1": "2 P at 1.59 and 1.64 Å (122° apart) and 1 Rb at 3.43 Å", "O2, O3, O4 and O5": "1 P at 1.50 to 1.51 Å, 1 Be at 1.60 to 1.66 Å and 1 Rb at 2.98 to 3.18 Å"}, "shortest_distances_of_other_pairs_Å": {"Rb–P": 3.65, "Rb–Be": 3.68, "Be–Be": 3.79}, "lowest_mixture_of_other_formulas": [{"formula": "BeP2O6", "space_group": "P2_1/c", "share_of_atoms": 0.562, "formation_energy_eV_per_atom": -2.503, "structure_is_from": "the Materials Project"}, {"formula": "RbBePO4", "space_group": "Pna2_1", "share_of_atoms": 0.438, "formation_energy_eV_per_atom": -2.697, "structure_is_from": "the Materials Project"}], "energy_above_that_mixture_meV_per_atom": -33}, "measured": ["Measured at an unlisted temperature: a = 12.177 Å, b = 8.703 Å, c = 8.910 Å and β = 117.32° (Comptes Rendus Hebdomadaires des Seances de l'Academie des Sciences, Serie 2 316, 609, 1993; COD 1007213). The relaxed volume is 0.9% larger. In the measured cell, the relaxed fractional coordinates put every atom within 0.02 Å of its measured place.", "Measured: volume 13.11 Å³/atom (diffraction)."], "notes_on_the_results": {"notes": ["Through its 4 O, Be shares corners with 4 P. Through its 4 O, P1 shares corners with 2 Be and 2 P (P–O–P 122°). Through its 4 O, P2 shares corners with 3 Be and 1 P (P–O–P 122°). That count leaves out Rb.", "The relaxed crystal is itself among the listed phases, one from the Materials Project, and the Materials Project or the COD lists a sample in its space group.", "No moments survive from a start with parallel spins.", "The band gap is indirect, from a point near k = (0.33, 0, 0.33) to Γ. The least direct gap lies at Γ. Here k is in the reciprocal axes of the conventional cell."]}, "run_times": {"relaxation_and_ground_state": ["The learned potential PET-MAD, first guess at the structure, which DFT may not use (32 atoms): 20 s on 4 vCPUs (Intel Xeon).", "r²SCAN single point, 2 runs (32 atoms): 9 s (3×3×3 k-mesh, spin-polarised) and 12 s (100 k-points) on 16 vCPUs (AMD EPYC).", "r²SCAN relaxation (32 atoms, 3×3×3 k-mesh, 5 steps): 9 s on 16 vCPUs (AMD EPYC).", "r²SCAN single point with band energies, 2 runs (32 atoms, 3×3×3 k-mesh): 10 s (bands at 16 k-points) and 18 s (bands at 62 k-points) on 16 vCPUs (AMD EPYC).", "Together these used 17 vCPU-minutes."]}}